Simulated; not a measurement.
{"material": "I4/mmm NbPd₃(101) on R-3c GaF₃(01-12)", "family": "metals on semiconductors and insulators", "design": {"substrate": "GaF3", "film": "NbPd3", "fit": 1}, "method": "One abrupt interface between two stoichiometric slabs in vacuum, at 0 K, with the film strained to the substrate. Indices are on the axes of each space group's standard setting. Each crystal was relaxed beforehand in r²SCAN+rVV10 in VASP. The learned potential PET-MAD ranked its faces and endings, and with D3 chose the arrangement, and but for magnetic metals and some other magnets set the film's thinning and inner displacements and each slab's far face, which DFT holds as they are. r²SCAN+rVV10 in our DFT code (PAW, 480 eV, dipole correction) relaxed up to 6 Å on each side of the interface, and the same atoms of each slab alone, for up to three pairs of endings. The values are those of the pair with the highest work of separation less the cost of its two cuts, which is the potential's less what the bare slabs gain in DFT. Band edges are those of the unstrained bulk crystals in HSE06, plus any spin–orbit shift from r²SCAN in VASP, lined up by the atoms' potentials in each slab's middle, and followed to the interface along any field there.", "check_against_measurements": {"summary": "The barriers were compared with published measurements on 249 pairs, whatever face was measured and with a pair's two barriers related by its measured gap, and were 0.45 eV off for electrons and 0.53 for holes (root mean square), with the largest misses on wide gaps. Their differences between two substrates under one metal beat predicting none, though for electrons only narrowly without the gaps of over 5 eV, but those between two metals on one substrate didn't: they were 0.44 eV off against 0.38, though 70% of those measured at 0.2 eV or more had the right sign. The works were compared with those of 62 pairs, mostly from liquid drops on ceramics or glass and then raised by 28% (the median by which the solid metals' calculated surface energies exceed their liquids' measured surface tensions), and were 0.76 J/m² too high on average, most of all on nitrides, SiC and diamond, and their differences were worse than predicting none (1.04 against 0.54 J/m²). The dipole is unchecked. Where two metals' barriers were calculated to differ by 0.65 eV or more, the measured difference was typically a third of that, so a ranking of metals is the calculation's, and may not hold in real contacts. The 25 electron barriers that were calculated at 0.6 eV or less, with 1.5 eV or more for holes, were 0.5 eV too low on average. About a fifth of the library was added after this comparison: most of its magnets, ordered alloys and semimetals, every crystal of over 24 atoms, and those with Pr, Nd or a noble gas. Eleven electron barriers with those metals, seven of them Cr's, were then 0.77 eV off, or 0.43 without Cr on BN, which was 2.2 eV too low. Three more were stopped unfinished.", "properties": {"electron barrier": {"bar": "missed, with an error in a change of substrate of 0.63 eV, against a bar of 0.40 and 1.31 for predicting no change", "least_change_taken_as_resolved": "0.65 eV"}, "hole barrier": {"bar": "missed, with an error in a change of substrate of 0.80 eV, against a bar of 0.40 and 1.71 for predicting no change", "least_change_taken_as_resolved": "0.8 eV"}}, "failed": {"a barrier's change between two metals on one substrate": "an error of 0.44 eV, against a bar of 0.40 and 0.38 for predicting no change", "work of separation": "an error in a change of 1.04 J/m², against a bar of 0.45 and 0.54 for predicting no change"}}, "known_limit": "Against measurements of liquid metals on crystals with a gap, this method's works of separation did worse than predicting no change. They are those of ideal, clean faces, and can be many times the measured ones, above all on diamond, SiC and nitrides. Our DFT code often warns that a k-mesh, which is shifted off Γ, lacks the crystal's symmetry. For 107 bulk crystals with that warning, the HSE06 gaps were within 0.1 eV of VASP's. Its effect on the slabs is untested.", "warnings": ["Nothing tests how far the two crystals would react in time, or whether this interface could be grown. Other faces, endings or oxygen contents can give very different values."], "caution": "Some of these results are doubtful; see the notes after them.", "substrate": {"formula": "GaF3", "space_group": "R-3c", "lattice_lengths_A": [4.829, 4.829, 13.186], "face": "(01-12)", "cells_in_the_ending": 1, "outer_planes_before_relaxing": "F, F₂ at 1.3 Å, Ga₂ at 1.8 Å, F₂ at 2.2 Å (the cut goes through a plane of F₂, and leaves it partly filled, with F)", "on_the_relaxed_bare_face": "each element's outermost atom lies at a depth of 0.0 Å for F and 1.6 Å for Ga", "hse06_gap_eV": 7.76, "r2scan_rvv10_gap_without_spin_orbit_coupling_eV": 6.19, "spin_orbit_coupling_included": true, "bare_ionisation_energy_eV": 13.36, "bare_electron_affinity_eV": 5.6}, "film": {"formula": "NbPd3", "space_group": "I4/mmm", "lattice_lengths_A": [3.896, 3.896, 7.995], "face": "(101)", "cells_in_the_ending": 1, "outer_planes_before_relaxing": "Nb, Pd at 0.9 Å, Pd at 1.8 Å, Pd at 2.6 Å", "on_the_relaxed_bare_face": "each element's outermost atom lies at a depth of 0.0 Å for Nb and 0.5 Å for Pd", "note": "The lattice lengths are the unstrained crystal's, and the bare levels the strained film's.", "bare_work_function_eV": 3.56}, "fit": "3 cells of NbPd₃(101) on 2 of GaF₃(01-12), with [11-1] along [2-1-10], in 50.3 Å² and 144 atoms; the film is strained by −0.3% and −3.0% in the plane and +1.9% along its normal", "values": {"electron_barrier_eV": 1.59, "hole_barrier_eV": 6.18, "work_of_separation_J_per_m2": 2.02, "shortest_distance_across_A": 2.14, "interface_dipole_eV": -3.62}, "standard_errors": {}, "definitions": {"electron_barrier_eV": "The substrate's conduction edge less the Fermi level.", "hole_barrier_eV": "The Fermi level less the substrate's valence edge.", "work_of_separation_J_per_m2": "The energy to part the interface into two relaxed slabs, with the film still strained.", "shortest_distance_across_A": "The shortest distance between an atom of the substrate and one of the film.", "interface_dipole_eV": "How far joining raises the film's levels against the substrate's, from where a common vacuum level puts them."}, "search": ["the learned potential PET-MAD, with D3's dispersion, relaxed 96 placings of 3 pairs of endings, and has a work of separation of 2.11 J/m² for this one", "GaF₃ ends, before relaxing and in one cell of its face, in F, F₂ at 1.3 Å, Ga₂ at 1.8 Å, F₂ at 2.2 Å (the cut goes through a plane of F₂, and leaves it partly filled, with F)", "NbPd₃ ends, before relaxing and in one cell of its face, in Nb, Pd at 0.9 Å, Pd at 1.8 Å, Pd at 2.6 Å"], "other_endings": ["in the same DFT with NbPd₃ ending in Pd, Nb at 0.9 Å, Pd at 1.8 Å, Pd at 2.6 Å, which ranks 0.50 J/m² behind: electron barrier 1.51 eV, hole barrier 6.25 eV, dipole −2.44 eV and work of separation 1.26 J/m², with a bare work function of 4.67 eV for NbPd₃ and Nb–F nearest across (its joined cell's furthest atom, of Ga, moved 0.64 Å)", "in the same DFT with NbPd₃ ending in Pd, Pd at 0.9 Å, Nb at 1.8 Å, Pd at 2.6 Å, which ranks 1.01 J/m² behind: electron barrier 1.96 eV, hole barrier 5.80 eV, dipole −2.95 eV and work of separation 0.77 J/m², with a bare work function of 4.61 eV for NbPd₃ and Pd–F nearest across (its joined cell's furthest atom, of Ga, moved 0.61 Å)"], "bonding": "shortest distance across 2.14 Å (Nb–F, the film's atom first); contacts within 1.17 times their covalent radii and 0.7 Å of both atoms' shortest: Nb–F 15.9 per nm² at 2.14–2.48 Å, Nb–Ga 4.0 per nm² at 2.78 Å", "structure": {"cell_A": [[4.829, 0.0, 0.0], [0.0, 10.41, 0.0], [0.0, 0.0, 50.4]], "symbols": "F F F Ga Ga F F F F F F Ga Ga F F F F F F Ga Ga F F F F F F Ga Ga F F F F F F Ga Ga F F F F F F Ga Ga F F F F F F Ga Ga F F F F F F Ga Ga F F F F F F Ga Ga F F F F F F Ga Ga F F F F F F Ga Ga F F F F F F Ga Ga F F F Pd Pd Pd Nb Pd Pd Pd Nb Pd Pd Pd Nb Pd Pd Pd Nb Pd Pd Pd Nb Pd Pd Pd Nb Pd Pd Pd Nb Pd Pd Pd Nb Pd Pd Pd Nb Pd Pd Pd Nb Pd Pd Pd Nb Pd Pd Pd Nb", "substrate_atoms": 96, "positions_from_the_learned_potential_A": [[1.8, 4.51, 7.67], [4.04, 0.24, 8.95], [3.49, 2.79, 8.89], [2.46, 4.38, 9.28], [4.83, 1.75, 9.62], [0.97, 3.29, 9.89], [1.56, 0.81, 9.88], [4.11, 1.61, 11.3], [3.03, 4.22, 11.14], [1.52, 2.46, 12.51], [0.89, 5.07, 12.5], [0.01, 1.45, 13.03], [2.43, 4.06, 12.95], [3.29, 0.45, 13.47], [3.95, 3.06, 13.47], [1.76, 3.87, 14.75], [0.66, 1.27, 14.75], [3.95, 4.69, 16.04], [3.29, 2.08, 16.04], [2.41, 3.69, 16.52], [0.0, 1.09, 16.52], [0.88, 2.69, 17.0], [1.54, 0.09, 17.0], [4.17, 0.91, 18.28], [3.07, 3.51, 18.28], [1.54, 1.72, 19.57], [0.88, 4.32, 19.57], [0.0, 0.72, 20.05], [2.41, 3.33, 20.05], [3.29, 4.93, 20.53], [3.95, 2.33, 20.53], [1.76, 3.15, 21.81], [0.66, 0.54, 21.81], [3.95, 3.96, 23.1], [3.29, 1.36, 23.1], [2.42, 2.96, 23.57], [0.01, 0.36, 23.51], [0.9, 1.94, 24.03], [1.52, 4.56, 24.05], [4.15, 0.23, 25.32], [3.09, 2.81, 25.43], [1.8, 0.71, 26.25], [0.78, 3.33, 26.19], [0.25, 10.32, 26.86], [2.3, 2.43, 27.13], [3.37, 4.4, 27.69], [4.6, 1.58, 27.77], [0.78, 4.2, 28.51], [1.8, 9.71, 7.67], [4.04, 5.44, 8.95], [3.49, 7.99, 8.89], [2.46, 9.59, 9.28], [4.83, 6.96, 9.62], [0.97, 8.49, 9.89], [1.56, 6.01, 9.88], [4.11, 6.81, 11.3], [3.03, 9.43, 11.14], [1.52, 7.67, 12.51], [0.89, 10.27, 12.5], [0.01, 6.66, 13.03], [2.43, 9.26, 12.95], [3.29, 5.66, 13.47], [3.95, 8.26, 13.47], [1.76, 9.08, 14.75], [0.66, 6.47, 14.75], [3.95, 9.89, 16.04], [3.29, 7.29, 16.04], [2.41, 8.89, 16.52], [0.0, 6.29, 16.52], [0.88, 7.9, 17.0], [1.54, 5.3, 17.0], [4.17, 6.11, 18.28], [3.07, 8.71, 18.28], [1.54, 6.93, 19.57], [0.88, 9.53, 19.57], [0.0, 5.93, 20.05], [2.41, 8.53, 20.05], [3.29, 10.14, 20.53], [3.95, 7.54, 20.53], [1.76, 8.35, 21.81], [0.66, 5.75, 21.81], [3.95, 9.17, 23.1], [3.29, 6.56, 23.1], [2.42, 8.16, 23.59], [0.01, 5.57, 23.5], [0.89, 7.15, 24.07], [1.5, 9.74, 24.06], [4.09, 5.46, 25.26], [2.97, 8.0, 25.48], [1.69, 5.91, 26.44], [0.66, 8.57, 26.48], [0.14, 4.93, 26.76], [2.18, 7.58, 27.21], [3.69, 9.63, 27.94], [4.54, 6.46, 27.88], [1.34, 10.28, 28.54], [4.8, 3.56, 42.73], [2.37, 2.54, 41.97], [4.79, 1.49, 41.04], [2.4, 0.46, 40.3], [3.22, 2.89, 39.28], [0.81, 1.85, 38.42], [3.24, 0.82, 37.54], [4.06, 3.25, 36.66], [1.66, 2.22, 35.77], [4.09, 1.19, 34.88], [0.08, 3.63, 34.0], [2.5, 2.58, 33.09], [0.09, 1.57, 32.24], [2.49, 0.55, 31.27], [3.32, 2.94, 30.42], [4.11, 5.32, 29.65], [1.58, 0.09, 42.73], [3.98, 9.48, 41.97], [1.57, 8.43, 41.04], [4.01, 7.4, 40.3], [0.0, 9.83, 39.28], [2.42, 8.79, 38.42], [0.02, 7.76, 37.54], [0.84, 10.19, 36.66], [3.27, 9.16, 35.77], [0.87, 8.13, 34.88], [1.7, 0.16, 33.99], [4.12, 9.53, 33.11], [1.73, 8.48, 32.23], [4.15, 7.42, 31.25], [0.07, 9.87, 30.59], [0.98, 2.04, 29.51], [3.19, 7.03, 42.73], [0.76, 6.01, 41.97], [3.18, 4.96, 41.04], [0.79, 3.93, 40.3], [1.61, 6.36, 39.28], [4.03, 5.32, 38.42], [1.63, 4.29, 37.54], [2.45, 6.72, 36.66], [0.05, 5.69, 35.77], [2.47, 4.66, 34.88], [3.32, 7.1, 33.98], [0.91, 6.07, 33.11], [3.32, 5.02, 32.23], [0.92, 4.01, 31.34], [1.75, 6.48, 30.36], [2.61, 8.85, 29.62]], "relaxed_positions_A": [[1.8, 4.51, 7.67], [4.04, 0.24, 8.95], [3.49, 2.79, 8.89], [2.46, 4.38, 9.28], [4.83, 1.75, 9.62], [0.97, 3.29, 9.89], [1.56, 0.81, 9.88], [4.11, 1.61, 11.3], [3.03, 4.22, 11.14], [1.52, 2.46, 12.51], [0.89, 5.07, 12.5], [0.01, 1.45, 13.03], [2.43, 4.06, 12.95], [3.29, 0.45, 13.47], [3.95, 3.06, 13.47], [1.76, 3.87, 14.75], [0.66, 1.27, 14.75], [3.95, 4.69, 16.04], [3.29, 2.08, 16.04], [2.41, 3.69, 16.52], [0.0, 1.09, 16.52], [0.88, 2.69, 17.0], [1.54, 0.09, 17.0], [4.17, 0.91, 18.28], [3.07, 3.51, 18.28], [1.54, 1.72, 19.57], [0.88, 4.32, 19.57], [0.0, 0.72, 20.05], [2.41, 3.33, 20.05], [3.29, 4.93, 20.53], [3.95, 2.33, 20.53], [1.76, 3.15, 21.81], [0.66, 0.54, 21.81], [3.95, 3.96, 23.1], [3.29, 1.36, 23.1], [2.43, 2.96, 23.61], [-0.0, 0.36, 23.55], [0.89, 1.96, 24.0], [1.53, 4.57, 24.02], [4.15, 0.24, 25.32], [3.1, 2.8, 25.41], [1.77, 0.73, 26.25], [0.82, 3.36, 26.2], [0.24, 10.36, 26.9], [2.35, 2.45, 27.19], [3.35, 4.33, 27.63], [4.56, 1.59, 27.78], [0.77, 4.25, 28.53], [1.8, 9.71, 7.67], [4.04, 5.44, 8.95], [3.49, 7.99, 8.89], [2.46, 9.59, 9.28], [4.83, 6.96, 9.62], [0.97, 8.49, 9.89], [1.56, 6.01, 9.88], [4.11, 6.81, 11.3], [3.03, 9.43, 11.14], [1.52, 7.67, 12.51], [0.89, 10.27, 12.5], [0.01, 6.66, 13.03], [2.43, 9.26, 12.95], [3.29, 5.66, 13.47], [3.95, 8.26, 13.47], [1.76, 9.08, 14.75], [0.66, 6.47, 14.75], [3.95, 9.89, 16.04], [3.29, 7.29, 16.04], [2.41, 8.89, 16.52], [0.0, 6.29, 16.52], [0.88, 7.9, 17.0], [1.54, 5.3, 17.0], [4.17, 6.11, 18.28], [3.07, 8.71, 18.28], [1.54, 6.93, 19.57], [0.88, 9.53, 19.57], [0.0, 5.93, 20.05], [2.41, 8.53, 20.05], [3.29, 10.14, 20.53], [3.95, 7.54, 20.53], [1.76, 8.35, 21.81], [0.66, 5.75, 21.81], [3.95, 9.17, 23.1], [3.29, 6.56, 23.1], [2.42, 8.16, 23.62], [0.0, 5.57, 23.53], [0.88, 7.16, 24.03], [1.51, 9.76, 24.03], [4.11, 5.46, 25.27], [2.95, 8.01, 25.45], [1.65, 5.95, 26.44], [0.63, 8.61, 26.44], [0.13, 4.92, 26.8], [2.12, 7.62, 27.23], [3.74, 9.63, 28.03], [4.49, 6.43, 27.93], [1.35, 10.32, 28.55], [4.83, 3.59, 42.79], [2.41, 2.56, 42.03], [4.82, 1.51, 41.1], [2.43, 0.48, 40.36], [3.25, 2.91, 39.34], [0.84, 1.88, 38.48], [3.27, 0.85, 37.6], [4.09, 3.28, 36.72], [1.69, 2.24, 35.83], [4.12, 1.2, 34.95], [0.11, 3.65, 34.06], [2.53, 2.59, 33.18], [0.1, 1.58, 32.3], [2.51, 0.57, 31.28], [3.39, 2.96, 30.48], [4.11, 5.32, 29.72], [1.61, 0.12, 42.79], [4.02, 9.5, 42.03], [1.6, 8.45, 41.1], [4.04, 7.42, 40.36], [0.03, 9.85, 39.34], [2.45, 8.82, 38.48], [0.05, 7.79, 37.6], [0.87, 10.22, 36.72], [3.3, 9.18, 35.83], [0.9, 8.14, 34.94], [1.72, 0.17, 34.04], [4.15, 9.54, 33.15], [1.76, 8.5, 32.28], [4.2, 7.44, 31.26], [0.09, 9.91, 30.62], [0.98, 2.01, 29.57], [3.22, 7.06, 42.79], [0.8, 6.03, 42.03], [3.21, 4.98, 41.1], [0.83, 3.95, 40.36], [1.64, 6.38, 39.34], [4.06, 5.35, 38.48], [1.66, 4.32, 37.6], [2.48, 6.75, 36.72], [0.08, 5.71, 35.83], [2.5, 4.67, 34.94], [3.34, 7.11, 34.04], [0.94, 6.08, 33.16], [3.36, 5.03, 32.29], [0.98, 4.0, 31.38], [1.81, 6.45, 30.45], [2.58, 8.87, 29.67]], "largest_force_eV_per_A": 0.023}, "notes_on_the_results": {"warnings": ["GaF₃'s bare levels, and so the dipole, are those of its partly filled plane, and may be far from a real surface's. So may the line-up, where the crystals hardly bond.", "The crystals have begun to react or mix, and the values include that. These atoms have lost at least half of their shortest bonds to their own crystal, and are bonded to the other: 2 F of GaF₃ (from Ga to Nb).", "The calculated cell of GaF₃ differs in shape from its measured one by over 5%, so the fit and the strains may not be the real crystal's."]}, "run_times": ["structure search with the learned potential PET-MAD and D3 (144 atoms): 737 s on 16 vCPUs (AMD EPYC).", "r²SCAN+rVV10 potentials and edges of a bulk crystal in our DFT code (8 atoms): 7 s on 16 vCPUs (AMD EPYC).", "HSE06 band edges of a bulk crystal in our DFT code (8 atoms): 15 s on 16 vCPUs (Intel Xeon).", "r²SCAN+rVV10 relaxation of a slab in our DFT code, 8 runs (48 to 144 atoms): 37 to 1,161 s each on 16 vCPUs (AMD EPYC, Intel Xeon).", "r²SCAN+rVV10 single point of a slab in our DFT code, 3 runs (144 atoms): 330 to 334 s each on 60 vCPUs (AMD EPYC, Intel Xeon).", "r²SCAN+rVV10 single point of a slab in our DFT code, 4 runs (48 to 96 atoms): 51 to 278 s each on 16 vCPUs (AMD EPYC, Intel Xeon)."]}